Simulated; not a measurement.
{"material": "amorphous Ge₀.₅Ta₀.₅O₁.₉₃N₀.₂₁ on GaN", "family": "amorphous insulators on GaN and silicon carbide", "design": {"channel": "GaN", "host": "Ta", "guest": "Ge", "share": 0.5, "nitrogen": 0.1}, "what": "one periodic stack of amorphous Ge₀.₅Ta₀.₅O₁.₉₃N₀.₂₁ and GaN(0001), with two interfaces", "formula": "Ga120Ta18Ge18H18N128O78", "method": "Quenched from the melt with the learned potential PET-MAD, and partly relaxed in r²SCAN with the channel's inner planes held. The barriers use this stack's line-up, HSE06 edges for the channel, and dielectric-dependent PBE0 edges for the vibrating glass. The channel is two mirrored halves, whose backs are capped with hydrogen and face each other across a gap.", "check_against_measurements": {"summary": "Barriers for holes were compared with 18 photoemission values from three groups, mostly of simple oxides on GaN. A change of insulator within one group's values was 0.63 eV off, against 1.03 eV for predicting no change, but among the metal oxides alone it was hardly better than predicting no change. Barriers for electrons failed the same check (1.6 eV off, no better than no change), and oxynitrides, the interface's own dipole and the other properties are unchecked.", "properties": {"barrier for holes": {"bar": "missed, with an error in a change of 0.63 eV, where 0.5 was allowed and predicting no change gives 1.03", "least_change_taken_as_resolved": "0.65 eV"}}, "failed": {"barrier for electrons": "an error in a change of 1.63 eV, against a bar of 0.50 and 1.60 for predicting no change"}}, "known_limit": "Against 12 measured cases on GaN and SiC, ten of this method's conduction edges were within about 0.8 eV, as often high as low. MgO's was about 3 eV too low, and that of an oxide of Al and Ti 1.5 eV too high. So a change in the barrier for electrons between insulators was no better than predicting none.", "caveats": ["By our own rule, a cell is partly crystallised if its cations' strongest Bragg peak is over half a perfect crystal's. Glassy ones have 0.15 to 0.4 of it, and some lie between.", "The hybrid's gaps of these glasses can miss those of real films by about 2 eV either way. Silica's is 9.9 eV against a measured 8.9 (Afanas'ev and Stesmans, 2000), and MgO's barriers on GaN are 2.3 eV for holes and 0.1 for electrons, against a measured 1.2 and 2.8 (Supardan and colleagues, 2019)."], "against_photoemission": "This very pair wasn't compared. In the check's Ta₂O₅ on GaN, the insulator's conduction edge over the channel's valence edge is 0.78 eV above one group's measured value, and the barrier for holes is 0.44 eV above one group's measured value. Nitrogen moves the valence edge, and this design may miss by another amount.", "quench_ps": 13.8, "partly_crystallised": false, "strongest_bragg_peak_of_the_cations": 0.27, "barriers_ev": {"electrons": 1.075, "holes": 1.132}, "r2scan_gap_at_one_k_point_ev": 0.568, "largest_force_left_ev_angstrom": 0.386, "structure_from_learned_potential": {"lattice_angstrom": [[9.567, 5.524, 0.0], [-9.567, 5.524, 0.0], [0.0, 0.0, 47.117]], "sites_fractional": [["Ga", 0.9987, 0.4961, 0.5949], ["Ga", 0.1641, 0.8294, 0.5953], ["Ga", 0.9939, 0.9971, 0.5978], ["Ga", 0.1689, 0.3379, 0.5959], ["Ga", 0.3355, 0.6684, 0.5944], ["Ga", 0.3311, 0.1647, 0.5937], ["Ga", 0.4973, 0.4973, 0.5949], ["Ga", 0.6668, 0.827, 0.5918], ["Ga", 0.4984, 0.9988, 0.5941], ["Ga", 0.6706, 0.336, 0.5958], ["Ga", 0.8336, 0.6631, 0.5957], ["Ga", 0.8302, 0.1634, 0.5946], ["N", 0.1646, 0.6631, 0.5819], ["N", 0.33, 0.9966, 0.5814], ["N", 0.1628, 0.1651, 0.5835], ["N", 0.3348, 0.5018, 0.5808], ["N", 0.5035, 0.8361, 0.581], ["N", 0.5014, 0.3319, 0.5819], ["N", 0.6664, 0.66, 0.5807], ["N", 0.8318, 0.9984, 0.5809], ["N", 0.6657, 0.1682, 0.5819], ["N", 0.8332, 0.4985, 0.5814], ["N", 0.997, 0.833, 0.5826], ["N", 0.9982, 0.329, 0.5821], ["Ga", 0.1662, 0.6662, 0.5404], ["Ga", 0.3326, 0.9992, 0.5401], ["Ga", 0.1652, 0.1662, 0.5411], ["Ga", 0.3337, 0.5003, 0.54], ["Ga", 0.5004, 0.8338, 0.5398], ["Ga", 0.5009, 0.3337, 0.5404], ["Ga", 0.6668, 0.665, 0.5398], ["Ga", 0.8339, 0.0002, 0.5401], ["Ga", 0.6668, 0.1673, 0.5404], ["Ga", 0.8331, 0.4999, 0.5403], ["Ga", 0.9991, 0.8336, 0.541], ["Ga", 0.0, 0.3328, 0.5406], ["N", 0.0, 0.5, 0.5268], ["N", 0.1667, 0.8333, 0.5268], ["N", 0.0, 0.0, 0.5268], ["N", 0.1667, 0.3333, 0.5268], ["N", 0.3333, 0.6667, 0.5268], ["N", 0.3333, 0.1667, 0.5268], ["N", 0.5, 0.5, 0.5268], ["N", 0.6667, 0.8333, 0.5268], ["N", 0.5, 0.0, 0.5268], ["N", 0.6667, 0.3333, 0.5268], ["N", 0.8333, 0.6667, 0.5268], ["N", 0.8333, 0.1667, 0.5268], ["Ga", 0.0, 0.5, 0.4852], ["Ga", 0.1667, 0.8333, 0.4852], ["Ga", 0.0, 0.0, 0.4852], ["Ga", 0.1667, 0.3333, 0.4852], ["Ga", 0.3333, 0.6667, 0.4852], ["Ga", 0.3333, 0.1667, 0.4852], ["Ga", 0.5, 0.5, 0.4852], ["Ga", 0.6667, 0.8333, 0.4852], ["Ga", 0.5, 0.0, 0.4852], ["Ga", 0.6667, 0.3333, 0.4852], ["Ga", 0.8333, 0.6667, 0.4852], ["Ga", 0.8333, 0.1667, 0.4852], ["N", 0.1667, 0.6667, 0.4717], ["N", 0.3333, 1.0, 0.4717], ["N", 0.1667, 0.1667, 0.4717], ["N", 0.3333, 0.5, 0.4717], ["N", 0.5, 0.8333, 0.4717], ["N", 0.5, 0.3333, 0.4717], ["N", 0.6667, 0.6667, 0.4717], ["N", 0.8333, 1.0, 0.4717], ["N", 0.6667, 0.1667, 0.4717], ["N", 0.8333, 0.5, 0.4717], ["N", 0.0, 0.8333, 0.4717], ["N", 1.0, 0.3333, 0.4717], ["Ga", 0.1667, 0.6667, 0.4301], ["Ga", 0.3333, 1.0, 0.4301], ["Ga", 0.1667, 0.1667, 0.4301], ["Ga", 0.3333, 0.5, 0.4301], ["Ga", 0.5, 0.8333, 0.4301], ["Ga", 0.5, 0.3333, 0.4301], ["Ga", 0.6667, 0.6667, 0.4301], ["Ga", 0.8333, 1.0, 0.4301], ["Ga", 0.6667, 0.1667, 0.4301], ["Ga", 0.8333, 0.5, 0.4301], ["Ga", 0.0, 0.8333, 0.4301], ["Ga", 1.0, 0.3333, 0.4301], ["N", 0.0, 0.5, 0.4165], ["N", 0.1667, 0.8333, 0.4165], ["N", 0.0, 0.0, 0.4165], ["N", 0.1667, 0.3333, 0.4165], ["N", 0.3333, 0.6667, 0.4165], ["N", 0.3333, 0.1667, 0.4165], ["N", 0.5, 0.5, 0.4165], ["N", 0.6667, 0.8333, 0.4165], ["N", 0.5, 0.0, 0.4165], ["N", 0.6667, 0.3333, 0.4165], ["N", 0.8333, 0.6667, 0.4165], ["N", 0.8333, 0.1667, 0.4165], ["Ga", 0.0, 0.5, 0.375], ["Ga", 0.1667, 0.8333, 0.375], ["Ga", 0.0, 0.0, 0.375], ["Ga", 0.1667, 0.3333, 0.375], ["Ga", 0.3333, 0.6667, 0.375], ["Ga", 0.3333, 0.1667, 0.375], ["Ga", 0.5, 0.5, 0.375], ["Ga", 0.6667, 0.8333, 0.375], ["Ga", 0.5, 0.0, 0.375], ["Ga", 0.6667, 0.3333, 0.375], ["Ga", 0.8333, 0.6667, 0.375], ["Ga", 0.8333, 0.1667, 0.375], ["N", 0.1667, 0.6667, 0.3614], ["N", 0.3333, 1.0, 0.3614], ["N", 0.1667, 0.1667, 0.3614], ["N", 0.3333, 0.5, 0.3614], ["N", 0.5, 0.8333, 0.3614], ["N", 0.5, 0.3333, 0.3614], ["N", 0.6667, 0.6667, 0.3614], ["N", 0.8333, 1.0, 0.3614], ["N", 0.6667, 0.1667, 0.3614], ["N", 0.8333, 0.5, 0.3614], ["N", 0.0, 0.8333, 0.3614], ["N", 1.0, 0.3333, 0.3614], ["H", 0.3333, 1.0, 0.3398], ["H", 0.1667, 0.1667, 0.3398], ["H", 0.3333, 0.5, 0.3398], ["H", 0.5, 0.8333, 0.3398], ["H", 0.6667, 0.6667, 0.3398], ["H", 0.6667, 0.1667, 0.3398], ["H", 0.8333, 0.5, 0.3398], ["H", 0.0, 0.8333, 0.3398], ["H", 1.0, 0.3333, 0.3398], ["Ga", 0.0, 0.5023, 1.0], ["Ga", 0.1689, 0.8401, 0.9968], ["Ga", 0.0038, 0.0058, 0.0008], ["Ga", 0.1755, 0.3429, 0.0033], ["Ga", 0.3364, 0.6809, 0.9974], ["Ga", 0.3376, 0.1761, 0.9998], ["Ga", 0.503, 0.506, 0.9992], ["Ga", 0.6679, 0.8357, 0.0029], ["Ga", 0.5075, 0.0076, 0.0001], ["Ga", 0.6685, 0.3427, 0.0014], ["Ga", 0.8346, 0.6721, 0.0015], ["Ga", 0.8353, 0.1693, 0.0049], ["N", 0.1651, 0.6713, 0.0119], ["N", 0.3383, 0.0069, 0.0119], ["N", 0.1717, 0.1727, 0.0147], ["N", 0.3405, 0.5144, 0.0123], ["N", 0.5016, 0.8405, 0.0142], ["N", 0.5013, 0.3406, 0.0141], ["N", 0.6663, 0.6682, 0.0143], ["N", 0.837, 0.0026, 0.0153], ["N", 0.6696, 0.1747, 0.0138], ["N", 0.8368, 0.5054, 0.0137], ["N", 0.0038, 0.8385, 0.0127], ["N", 0.0036, 0.3386, 0.0141], ["Ga", 0.1669, 0.6679, 0.0542], ["Ga", 0.3336, 0.0006, 0.0543], ["Ga", 0.1676, 0.1668, 0.0557], ["Ga", 0.3358, 0.5035, 0.0548], ["Ga", 0.4993, 0.8339, 0.0553], ["Ga", 0.4995, 0.3342, 0.0553], ["Ga", 0.6662, 0.666, 0.0556], ["Ga", 0.8342, 0.9994, 0.0563], ["Ga", 0.6658, 0.1671, 0.0558], ["Ga", 0.8341, 0.5006, 0.0554], ["Ga", 0.0014, 0.8341, 0.0548], ["Ga", 0.001, 0.3349, 0.056], ["N", 0.0, 0.5, 0.0687], ["N", 0.1667, 0.8333, 0.0687], ["N", 0.0, 0.0, 0.0687], ["N", 0.1667, 0.3333, 0.0687], ["N", 0.3333, 0.6667, 0.0687], ["N", 0.3333, 0.1667, 0.0687], ["N", 0.5, 0.5, 0.0687], ["N", 0.6667, 0.8333, 0.0687], ["N", 0.5, 0.0, 0.0687], ["N", 0.6667, 0.3333, 0.0687], ["N", 0.8333, 0.6667, 0.0687], ["N", 0.8333, 0.1667, 0.0687], ["Ga", 0.0, 0.5, 0.1102], ["Ga", 0.1667, 0.8333, 0.1102], ["Ga", 0.0, 0.0, 0.1102], ["Ga", 0.1667, 0.3333, 0.1102], ["Ga", 0.3333, 0.6667, 0.1102], ["Ga", 0.3333, 0.1667, 0.1102], ["Ga", 0.5, 0.5, 0.1102], ["Ga", 0.6667, 0.8333, 0.1102], ["Ga", 0.5, 0.0, 0.1102], ["Ga", 0.6667, 0.3333, 0.1102], ["Ga", 0.8333, 0.6667, 0.1102], ["Ga", 0.8333, 0.1667, 0.1102], ["N", 0.1667, 0.6667, 0.1238], ["N", 0.3333, 1.0, 0.1238], ["N", 0.1667, 0.1667, 0.1238], ["N", 0.3333, 0.5, 0.1238], ["N", 0.5, 0.8333, 0.1238], ["N", 0.5, 0.3333, 0.1238], ["N", 0.6667, 0.6667, 0.1238], ["N", 0.8333, 1.0, 0.1238], ["N", 0.6667, 0.1667, 0.1238], ["N", 0.8333, 0.5, 0.1238], ["N", 0.0, 0.8333, 0.1238], ["N", 1.0, 0.3333, 0.1238], ["Ga", 0.1667, 0.6667, 0.1654], ["Ga", 0.3333, 1.0, 0.1654], ["Ga", 0.1667, 0.1667, 0.1654], ["Ga", 0.3333, 0.5, 0.1654], ["Ga", 0.5, 0.8333, 0.1654], ["Ga", 0.5, 0.3333, 0.1654], ["Ga", 0.6667, 0.6667, 0.1654], ["Ga", 0.8333, 1.0, 0.1654], ["Ga", 0.6667, 0.1667, 0.1654], ["Ga", 0.8333, 0.5, 0.1654], ["Ga", 0.0, 0.8333, 0.1654], ["Ga", 1.0, 0.3333, 0.1654], ["N", 0.0, 0.5, 0.179], ["N", 0.1667, 0.8333, 0.179], ["N", 0.0, 0.0, 0.179], ["N", 0.1667, 0.3333, 0.179], ["N", 0.3333, 0.6667, 0.179], ["N", 0.3333, 0.1667, 0.179], ["N", 0.5, 0.5, 0.179], ["N", 0.6667, 0.8333, 0.179], ["N", 0.5, 0.0, 0.179], ["N", 0.6667, 0.3333, 0.179], ["N", 0.8333, 0.6667, 0.179], ["N", 0.8333, 0.1667, 0.179], ["Ga", 0.0, 0.5, 0.2205], ["Ga", 0.1667, 0.8333, 0.2205], ["Ga", 0.0, 0.0, 0.2205], ["Ga", 0.1667, 0.3333, 0.2205], ["Ga", 0.3333, 0.6667, 0.2205], ["Ga", 0.3333, 0.1667, 0.2205], ["Ga", 0.5, 0.5, 0.2205], ["Ga", 0.6667, 0.8333, 0.2205], ["Ga", 0.5, 0.0, 0.2205], ["Ga", 0.6667, 0.3333, 0.2205], ["Ga", 0.8333, 0.6667, 0.2205], ["Ga", 0.8333, 0.1667, 0.2205], ["N", 0.1667, 0.6667, 0.2341], ["N", 0.3333, 1.0, 0.2341], ["N", 0.1667, 0.1667, 0.2341], ["N", 0.3333, 0.5, 0.2341], ["N", 0.5, 0.8333, 0.2341], ["N", 0.5, 0.3333, 0.2341], ["N", 0.6667, 0.6667, 0.2341], ["N", 0.8333, 1.0, 0.2341], ["N", 0.6667, 0.1667, 0.2341], ["N", 0.8333, 0.5, 0.2341], ["N", 0.0, 0.8333, 0.2341], ["N", 1.0, 0.3333, 0.2341], ["H", 0.3333, 1.0, 0.2557], ["H", 0.1667, 0.1667, 0.2557], ["H", 0.3333, 0.5, 0.2557], ["H", 0.5, 0.8333, 0.2557], ["H", 0.6667, 0.6667, 0.2557], ["H", 0.6667, 0.1667, 0.2557], ["H", 0.8333, 0.5, 0.2557], ["H", 0.0, 0.8333, 0.2557], ["H", 1.0, 0.3333, 0.2557], ["O", 0.9189, 0.3654, 0.7527], ["O", 0.1175, 0.3374, 0.7206], ["O", 0.8664, 0.7962, 0.7217], ["Ge", 0.4193, 0.7678, 0.6651], ["O", 0.7002, 0.705, 0.91], ["N", 0.519, 0.3586, 0.9136], ["O", 0.4132, 0.2681, 0.8037], ["Ge", 0.2321, 0.6835, 0.8856], ["O", 0.9143, 0.1452, 0.8217], ["Ta", 0.8682, 0.4728, 0.6661], ["O", 0.9463, 0.9956, 0.6357], ["N", 0.1907, 0.8772, 0.9563], ["Ge", 0.4783, 0.292, 0.8759], ["Ge", 0.3414, 0.484, 0.8789], ["N", 0.214, 0.1979, 0.9147], ["O", 0.729, 0.4546, 0.7402], ["O", 0.9963, 0.2682, 0.919], ["Ge", 0.6864, 0.9876, 0.948], ["O", 0.8731, 0.0503, 0.6915], ["Ta", 0.684, 0.5644, 0.9336], ["N", 0.4965, 0.5068, 0.6354], ["O", 0.1738, 0.216, 0.8128], ["O", 0.9722, 0.075, 0.8748], ["Ge", 0.4117, 0.9529, 0.8733], ["O", 0.3294, 0.6249, 0.866], ["Ta", 0.3015, 0.3508, 0.7188], ["O", 0.2367, 0.8191, 0.8645], ["N", 0.5377, 0.0221, 0.956], ["O", 0.7891, 0.1229, 0.6334], ["O", 0.9831, 0.4181, 0.829], ["O", 0.0801, 0.9264, 0.8292], ["Ta", 0.3691, 0.4101, 0.7983], ["O", 0.8414, 0.7297, 0.7997], ["Ge", 0.9251, 0.7668, 0.8326], ["O", 0.2328, 0.461, 0.811], ["O", 0.5144, 0.9844, 0.8436], ["O", 0.594, 0.899, 0.6692], ["O", 0.367, 0.5986, 0.6793], ["O", 0.6827, 0.7007, 0.6832], ["O", 0.1483, 0.9422, 0.6857], ["O", 0.0181, 0.64, 0.6794], ["O", 0.7192, 0.9331, 0.8588], ["O", 0.9676, 0.465, 0.96], ["O", 0.4723, 0.9108, 0.765], ["O", 0.6969, 0.1161, 0.7939], ["Ta", 0.1442, 0.0032, 0.9336], ["Ta", 0.0731, 0.3157, 0.8294], ["Ge", 0.0165, 0.1941, 0.9524], ["O", 0.9532, 0.4694, 0.6326], ["O", 0.6379, 0.3705, 0.8566], ["O", 0.6898, 0.8715, 0.7911], ["Ta", 0.9144, 0.4275, 0.9234], ["O", 0.3356, 0.1453, 0.8554], ["Ge", 0.6624, 0.6408, 0.6485], ["O", 0.3421, 0.4822, 0.9152], ["O", 0.3762, 0.8214, 0.9062], ["O", 0.7654, 0.2292, 0.8523], ["O", 0.4246, 0.415, 0.8596], ["O", 0.6523, 0.35, 0.9622], ["O", 0.6529, 0.642, 0.7544], ["O", 0.3357, 0.4079, 0.7605], ["Ge", 0.8353, 0.9336, 0.721], ["Ta", 0.7157, 0.0637, 0.8336], ["O", 0.6685, 0.3247, 0.6387], ["O", 0.7452, 0.3909, 0.7989], ["Ta", 0.551, 0.2053, 0.9349], ["O", 0.8402, 0.15, 0.964], ["O", 0.8961, 0.0815, 0.7452], ["O", 0.7096, 0.1515, 0.7369], ["O", 0.138, 0.8303, 0.633], ["Ge", 0.155, 0.8037, 0.6679], ["O", 0.4464, 0.1396, 0.6907], ["Ta", 0.6943, 0.5969, 0.717], ["O", 0.1535, 0.3479, 0.8683], ["Ta", 0.7166, 0.3114, 0.7609], ["O", 0.3002, 0.9921, 0.7959], ["N", 0.4586, 0.1052, 0.8954], ["O", 0.9184, 0.6078, 0.8415], ["O", 0.7322, 0.4956, 0.6872], ["N", 0.0287, 0.0407, 0.9605], ["O", 0.8271, 0.5308, 0.9163], ["Ge", 0.3626, 0.3467, 0.9353], ["O", 0.2583, 0.169, 0.726], ["O", 0.1725, 0.3411, 0.9636], ["O", 0.6867, 0.8022, 0.6312], ["O", 0.3154, 0.8295, 0.6809], ["O", 0.882, 0.3382, 0.6905], ["Ta", 0.2501, 0.0966, 0.8203], ["O", 0.0774, 0.5485, 0.8989], ["Ge", 0.2844, 0.0423, 0.7085], ["Ta", 0.6638, 0.9833, 0.762], ["O", 0.8026, 0.6233, 0.635], ["O", 0.3569, 0.2044, 0.9597], ["O", 0.4889, 0.0259, 0.6332], ["O", 0.6589, 0.8723, 0.7307], ["O", 0.5186, 0.1917, 0.7601], ["O", 0.3522, 0.7161, 0.6313], ["O", 0.2822, 0.9415, 0.7366], ["Ta", 0.8208, 0.8911, 0.8887], ["O", 0.7379, 0.26, 0.9191], ["O", 0.2904, 0.3292, 0.6793], ["O", 0.503, 0.4944, 0.9578], ["O", 0.7997, 0.6579, 0.9629], ["N", 0.3609, 0.0516, 0.9196], ["Ta", 0.9227, 0.2567, 0.7233], ["O", 0.9948, 0.9038, 0.9086], ["O", 0.1883, 0.393, 0.6329], ["O", 0.3361, 0.7251, 0.9596], ["O", 0.8274, 0.7752, 0.8599], ["O", 0.498, 0.4737, 0.7149], ["O", 0.5353, 0.5779, 0.8066], ["Ge", 0.3359, 0.4647, 0.6541], ["Ta", 0.4952, 0.1731, 0.6518], ["Ge", 0.3943, 0.0155, 0.7651], ["O", 0.6664, 0.8402, 0.9642], ["Ge", 0.6817, 0.7073, 0.7882], ["O", 0.3572, 0.1832, 0.6331], ["Ta", 0.7871, 0.9821, 0.654], ["Ge", 0.0858, 0.2125, 0.895], ["O", 0.7522, 0.9816, 0.9149], ["Ta", 0.8024, 0.413, 0.8361], ["Ge", 0.3502, 0.8768, 0.9436]]}, "structure_after_r2scan": {"lattice_angstrom": [[9.567, 5.524, 0.0], [-9.567, 5.524, 0.0], [0.0, 0.0, 47.117]], "sites_fractional": [["Ga", 0.9982, 0.4949, 0.595], ["Ga", 0.1632, 0.8273, 0.5952], ["Ga", 0.9937, 0.9957, 0.5973], ["Ga", 0.1677, 0.3366, 0.5959], ["Ga", 0.3346, 0.6668, 0.5945], ["Ga", 0.3306, 0.1635, 0.5937], ["Ga", 0.4968, 0.4957, 0.5951], ["Ga", 0.6661, 0.8241, 0.5922], ["Ga", 0.498, 0.9978, 0.5943], ["Ga", 0.6697, 0.3342, 0.5958], ["Ga", 0.8331, 0.6611, 0.5958], ["Ga", 0.829, 0.1613, 0.5948], ["N", 0.1646, 0.6616, 0.5817], ["N", 0.3293, 0.995, 0.5815], ["N", 0.1626, 0.1642, 0.5833], ["N", 0.3344, 0.5005, 0.5808], ["N", 0.503, 0.8346, 0.5814], ["N", 0.5009, 0.3304, 0.5818], ["N", 0.6661, 0.6582, 0.5806], ["N", 0.8303, 0.9962, 0.5809], ["N", 0.6649, 0.1664, 0.5818], ["N", 0.8325, 0.4969, 0.5813], ["N", 0.9964, 0.8313, 0.5825], ["N", 0.9969, 0.3272, 0.5821], ["Ga", 0.1662, 0.6658, 0.5404], ["Ga", 0.3325, 0.999, 0.5402], ["Ga", 0.1653, 0.1662, 0.541], ["Ga", 0.3337, 0.5001, 0.5401], ["Ga", 0.5004, 0.8337, 0.54], ["Ga", 0.501, 0.3337, 0.5404], ["Ga", 0.6668, 0.6648, 0.5398], ["Ga", 0.8336, 0.0, 0.5401], ["Ga", 0.6667, 0.1672, 0.5404], ["Ga", 0.833, 0.4997, 0.5403], ["Ga", 0.999, 0.8333, 0.541], ["Ga", 0.9998, 0.3326, 0.5406], ["N", 0.0, 0.5, 0.5268], ["N", 0.1667, 0.8333, 0.5268], ["N", 0.0, 0.0, 0.5268], ["N", 0.1667, 0.3333, 0.5268], ["N", 0.3333, 0.6667, 0.5268], ["N", 0.3333, 0.1667, 0.5268], ["N", 0.5, 0.5, 0.5268], ["N", 0.6667, 0.8333, 0.5268], ["N", 0.5, 0.0, 0.5268], ["N", 0.6667, 0.3333, 0.5268], ["N", 0.8333, 0.6667, 0.5268], ["N", 0.8333, 0.1667, 0.5268], ["Ga", 0.0, 0.5, 0.4852], ["Ga", 0.1667, 0.8333, 0.4852], ["Ga", 0.0, 0.0, 0.4852], ["Ga", 0.1667, 0.3333, 0.4852], ["Ga", 0.3333, 0.6667, 0.4852], ["Ga", 0.3333, 0.1667, 0.4852], ["Ga", 0.5, 0.5, 0.4852], ["Ga", 0.6667, 0.8333, 0.4852], ["Ga", 0.5, 0.0, 0.4852], ["Ga", 0.6667, 0.3333, 0.4852], ["Ga", 0.8333, 0.6667, 0.4852], ["Ga", 0.8333, 0.1667, 0.4852], ["N", 0.1667, 0.6667, 0.4717], ["N", 0.3333, 1.0, 0.4717], ["N", 0.1667, 0.1667, 0.4717], ["N", 0.3333, 0.5, 0.4717], ["N", 0.5, 0.8333, 0.4717], ["N", 0.5, 0.3333, 0.4717], ["N", 0.6667, 0.6667, 0.4717], ["N", 0.8333, 1.0, 0.4717], ["N", 0.6667, 0.1667, 0.4717], ["N", 0.8333, 0.5, 0.4717], ["N", 0.0, 0.8333, 0.4717], ["N", 1.0, 0.3333, 0.4717], ["Ga", 0.1667, 0.6667, 0.4301], ["Ga", 0.3333, 1.0, 0.4301], ["Ga", 0.1667, 0.1667, 0.4301], ["Ga", 0.3333, 0.5, 0.4301], ["Ga", 0.5, 0.8333, 0.4301], ["Ga", 0.5, 0.3333, 0.4301], ["Ga", 0.6667, 0.6667, 0.4301], ["Ga", 0.8333, 1.0, 0.4301], ["Ga", 0.6667, 0.1667, 0.4301], ["Ga", 0.8333, 0.5, 0.4301], ["Ga", 0.0, 0.8333, 0.4301], ["Ga", 1.0, 0.3333, 0.4301], ["N", 0.0, 0.5, 0.4165], ["N", 0.1667, 0.8333, 0.4165], ["N", 0.0, 0.0, 0.4165], ["N", 0.1667, 0.3333, 0.4165], ["N", 0.3333, 0.6667, 0.4165], ["N", 0.3333, 0.1667, 0.4165], ["N", 0.5, 0.5, 0.4165], ["N", 0.6667, 0.8333, 0.4165], ["N", 0.5, 0.0, 0.4165], ["N", 0.6667, 0.3333, 0.4165], ["N", 0.8333, 0.6667, 0.4165], ["N", 0.8333, 0.1667, 0.4165], ["Ga", 0.0, 0.5, 0.375], ["Ga", 0.1667, 0.8333, 0.375], ["Ga", 0.0, 0.0, 0.375], ["Ga", 0.1667, 0.3333, 0.375], ["Ga", 0.3333, 0.6667, 0.375], ["Ga", 0.3333, 0.1667, 0.375], ["Ga", 0.5, 0.5, 0.375], ["Ga", 0.6667, 0.8333, 0.375], ["Ga", 0.5, 0.0, 0.375], ["Ga", 0.6667, 0.3333, 0.375], ["Ga", 0.8333, 0.6667, 0.375], ["Ga", 0.8333, 0.1667, 0.375], ["N", 0.1667, 0.6667, 0.3614], ["N", 0.3333, 1.0, 0.3614], ["N", 0.1667, 0.1667, 0.3614], ["N", 0.3333, 0.5, 0.3614], ["N", 0.5, 0.8333, 0.3614], ["N", 0.5, 0.3333, 0.3614], ["N", 0.6667, 0.6667, 0.3614], ["N", 0.8333, 1.0, 0.3614], ["N", 0.6667, 0.1667, 0.3614], ["N", 0.8333, 0.5, 0.3614], ["N", 0.0, 0.8333, 0.3614], ["N", 1.0, 0.3333, 0.3614], ["H", 0.3333, 1.0, 0.3398], ["H", 0.1667, 0.1667, 0.3398], ["H", 0.3333, 0.5, 0.3398], ["H", 0.5, 0.8333, 0.3398], ["H", 0.6667, 0.6667, 0.3398], ["H", 0.6667, 0.1667, 0.3398], ["H", 0.8333, 0.5, 0.3398], ["H", 0.0, 0.8333, 0.3398], ["H", 1.0, 0.3333, 0.3398], ["Ga", 0.9989, 0.5, 0.9992], ["Ga", 0.1686, 0.8386, 0.9968], ["Ga", 0.0048, 0.0037, 0.9998], ["Ga", 0.1723, 0.339, 0.003], ["Ga", 0.3345, 0.6737, 0.001], ["Ga", 0.3375, 0.1746, 0.9993], ["Ga", 0.5032, 0.504, 0.9992], ["Ga", 0.6677, 0.8342, 0.0023], ["Ga", 0.5064, 0.0039, 0.999], ["Ga", 0.6668, 0.3377, 0.0009], ["Ga", 0.8327, 0.6686, 0.001], ["Ga", 0.8338, 0.1666, 0.0039], ["N", 0.1621, 0.6689, 0.013], ["N", 0.3389, 0.0057, 0.0121], ["N", 0.1717, 0.1703, 0.0148], ["N", 0.3388, 0.5076, 0.0135], ["N", 0.5031, 0.8397, 0.0148], ["N", 0.5013, 0.3387, 0.0142], ["N", 0.6661, 0.6672, 0.0144], ["N", 0.8377, 0.001, 0.015], ["N", 0.6683, 0.17, 0.0139], ["N", 0.8352, 0.5025, 0.0136], ["N", 0.0025, 0.8358, 0.0126], ["N", 0.0009, 0.336, 0.0143], ["Ga", 0.1653, 0.6673, 0.0544], ["Ga", 0.3341, 0.0007, 0.054], ["Ga", 0.1676, 0.1665, 0.0554], ["Ga", 0.3352, 0.5018, 0.0551], ["Ga", 0.5003, 0.8347, 0.0555], ["Ga", 0.4994, 0.3339, 0.0551], ["Ga", 0.6661, 0.6661, 0.0554], ["Ga", 0.8344, 0.9995, 0.0558], ["Ga", 0.6656, 0.1665, 0.0554], ["Ga", 0.834, 0.5004, 0.055], ["Ga", 0.0011, 0.8339, 0.0544], ["Ga", 0.0004, 0.3345, 0.0556], ["N", 0.0, 0.5, 0.0687], ["N", 0.1667, 0.8333, 0.0687], ["N", 0.0, 0.0, 0.0687], ["N", 0.1667, 0.3333, 0.0687], ["N", 0.3333, 0.6667, 0.0687], ["N", 0.3333, 0.1667, 0.0687], ["N", 0.5, 0.5, 0.0687], ["N", 0.6667, 0.8333, 0.0687], ["N", 0.5, 0.0, 0.0687], ["N", 0.6667, 0.3333, 0.0687], ["N", 0.8333, 0.6667, 0.0687], ["N", 0.8333, 0.1667, 0.0687], ["Ga", 0.0, 0.5, 0.1102], ["Ga", 0.1667, 0.8333, 0.1102], ["Ga", 0.0, 0.0, 0.1102], ["Ga", 0.1667, 0.3333, 0.1102], ["Ga", 0.3333, 0.6667, 0.1102], ["Ga", 0.3333, 0.1667, 0.1102], ["Ga", 0.5, 0.5, 0.1102], ["Ga", 0.6667, 0.8333, 0.1102], ["Ga", 0.5, 0.0, 0.1102], ["Ga", 0.6667, 0.3333, 0.1102], ["Ga", 0.8333, 0.6667, 0.1102], ["Ga", 0.8333, 0.1667, 0.1102], ["N", 0.1667, 0.6667, 0.1238], ["N", 0.3333, 1.0, 0.1238], ["N", 0.1667, 0.1667, 0.1238], ["N", 0.3333, 0.5, 0.1238], ["N", 0.5, 0.8333, 0.1238], ["N", 0.5, 0.3333, 0.1238], ["N", 0.6667, 0.6667, 0.1238], ["N", 0.8333, 1.0, 0.1238], ["N", 0.6667, 0.1667, 0.1238], ["N", 0.8333, 0.5, 0.1238], ["N", 0.0, 0.8333, 0.1238], ["N", 1.0, 0.3333, 0.1238], ["Ga", 0.1667, 0.6667, 0.1654], ["Ga", 0.3333, 1.0, 0.1654], ["Ga", 0.1667, 0.1667, 0.1654], ["Ga", 0.3333, 0.5, 0.1654], ["Ga", 0.5, 0.8333, 0.1654], ["Ga", 0.5, 0.3333, 0.1654], ["Ga", 0.6667, 0.6667, 0.1654], ["Ga", 0.8333, 1.0, 0.1654], ["Ga", 0.6667, 0.1667, 0.1654], ["Ga", 0.8333, 0.5, 0.1654], ["Ga", 0.0, 0.8333, 0.1654], ["Ga", 1.0, 0.3333, 0.1654], ["N", 0.0, 0.5, 0.179], ["N", 0.1667, 0.8333, 0.179], ["N", 0.0, 0.0, 0.179], ["N", 0.1667, 0.3333, 0.179], ["N", 0.3333, 0.6667, 0.179], ["N", 0.3333, 0.1667, 0.179], ["N", 0.5, 0.5, 0.179], ["N", 0.6667, 0.8333, 0.179], ["N", 0.5, 0.0, 0.179], ["N", 0.6667, 0.3333, 0.179], ["N", 0.8333, 0.6667, 0.179], ["N", 0.8333, 0.1667, 0.179], ["Ga", 0.0, 0.5, 0.2205], ["Ga", 0.1667, 0.8333, 0.2205], ["Ga", 0.0, 0.0, 0.2205], ["Ga", 0.1667, 0.3333, 0.2205], ["Ga", 0.3333, 0.6667, 0.2205], ["Ga", 0.3333, 0.1667, 0.2205], ["Ga", 0.5, 0.5, 0.2205], ["Ga", 0.6667, 0.8333, 0.2205], ["Ga", 0.5, 0.0, 0.2205], ["Ga", 0.6667, 0.3333, 0.2205], ["Ga", 0.8333, 0.6667, 0.2205], ["Ga", 0.8333, 0.1667, 0.2205], ["N", 0.1667, 0.6667, 0.2341], ["N", 0.3333, 1.0, 0.2341], ["N", 0.1667, 0.1667, 0.2341], ["N", 0.3333, 0.5, 0.2341], ["N", 0.5, 0.8333, 0.2341], ["N", 0.5, 0.3333, 0.2341], ["N", 0.6667, 0.6667, 0.2341], ["N", 0.8333, 1.0, 0.2341], ["N", 0.6667, 0.1667, 0.2341], ["N", 0.8333, 0.5, 0.2341], ["N", 0.0, 0.8333, 0.2341], ["N", 1.0, 0.3333, 0.2341], ["H", 0.3333, 1.0, 0.2557], ["H", 0.1667, 0.1667, 0.2557], ["H", 0.3333, 0.5, 0.2557], ["H", 0.5, 0.8333, 0.2557], ["H", 0.6667, 0.6667, 0.2557], ["H", 0.6667, 0.1667, 0.2557], ["H", 0.8333, 0.5, 0.2557], ["H", 0.0, 0.8333, 0.2557], ["H", 1.0, 0.3333, 0.2557], ["O", 0.907, 0.3386, 0.7495], ["O", 0.1061, 0.3227, 0.7157], ["O", 0.8685, 0.7753, 0.7227], ["Ge", 0.4167, 0.7582, 0.6657], ["O", 0.7075, 0.7136, 0.9082], ["N", 0.5328, 0.3685, 0.9151], ["O", 0.3606, 0.2406, 0.7903], ["Ge", 0.2282, 0.6798, 0.8854], ["O", 0.902, 0.1282, 0.8149], ["Ta", 0.8613, 0.4621, 0.6656], ["O", 0.945, 0.9911, 0.6349], ["N", 0.1974, 0.8769, 0.9566], ["Ge", 0.4861, 0.292, 0.8759], ["Ge", 0.3469, 0.4844, 0.8794], ["N", 0.2222, 0.203, 0.9145], ["O", 0.7242, 0.4388, 0.7394], ["O", 0.9946, 0.2592, 0.9189], ["Ge", 0.6837, 0.9811, 0.9461], ["O", 0.873, 0.0335, 0.6903], ["Ta", 0.6857, 0.5707, 0.9319], ["N", 0.4955, 0.5027, 0.6354], ["O", 0.1842, 0.213, 0.8229], ["O", 0.9747, 0.0997, 0.8698], ["Ge", 0.4466, 0.9366, 0.8681], ["O", 0.3374, 0.6268, 0.8673], ["Ta", 0.2944, 0.3461, 0.7174], ["O", 0.2443, 0.8147, 0.8638], ["N", 0.5284, 0.0055, 0.955], ["O", 0.7856, 0.1165, 0.6333], ["O", 0.9546, 0.3733, 0.8453], ["O", 0.0786, 0.9117, 0.8254], ["Ta", 0.3241, 0.3888, 0.7954], ["O", 0.8102, 0.7298, 0.8031], ["Ge", 0.9246, 0.7525, 0.8309], ["O", 0.1705, 0.4153, 0.8078], ["O", 0.4956, 0.9261, 0.8281], ["O", 0.5911, 0.8909, 0.6692], ["O", 0.3659, 0.5897, 0.6804], ["O", 0.6857, 0.6906, 0.684], ["O", 0.1402, 0.9333, 0.6832], ["O", 0.0092, 0.6297, 0.6802], ["O", 0.7237, 0.9207, 0.8545], ["O", 0.9687, 0.4643, 0.9598], ["O", 0.4562, 0.8882, 0.7563], ["O", 0.6963, 0.1066, 0.7835], ["Ta", 0.1596, 0.011, 0.9319], ["Ta", 0.0454, 0.2727, 0.8331], ["Ge", 0.014, 0.1861, 0.9517], ["O", 0.9519, 0.4649, 0.6324], ["O", 0.6569, 0.3754, 0.8601], ["O", 0.6603, 0.8574, 0.7886], ["Ta", 0.9126, 0.4264, 0.9229], ["O", 0.3823, 0.1483, 0.8447], ["Ge", 0.6614, 0.6324, 0.6494], ["O", 0.3557, 0.4866, 0.9161], ["O", 0.3448, 0.7836, 0.9122], ["O", 0.7059, 0.1791, 0.8384], ["O", 0.432, 0.4118, 0.8609], ["O", 0.6518, 0.33, 0.9626], ["O", 0.6474, 0.6265, 0.7555], ["O", 0.3014, 0.4097, 0.7575], ["Ge", 0.8396, 0.9139, 0.7198], ["Ta", 0.6851, 0.0147, 0.823], ["O", 0.6659, 0.3187, 0.6378], ["O", 0.74, 0.365, 0.7963], ["Ta", 0.5494, 0.1976, 0.9328], ["O", 0.8357, 0.141, 0.9635], ["O", 0.8895, 0.0626, 0.7429], ["O", 0.6976, 0.1278, 0.7295], ["O", 0.1297, 0.8068, 0.6326], ["Ge", 0.1477, 0.7903, 0.6679], ["O", 0.4369, 0.1301, 0.6902], ["Ta", 0.6899, 0.5779, 0.7188], ["O", 0.1661, 0.3557, 0.8703], ["Ta", 0.7094, 0.286, 0.7593], ["O", 0.3022, 0.9715, 0.7934], ["N", 0.4488, 0.1163, 0.8927], ["O", 0.9113, 0.5882, 0.8332], ["O", 0.7202, 0.477, 0.6861], ["N", 0.0335, 0.0374, 0.9601], ["O", 0.8269, 0.5326, 0.917], ["Ge", 0.3738, 0.3505, 0.9348], ["O", 0.2465, 0.1629, 0.7244], ["O", 0.1627, 0.3363, 0.9641], ["O", 0.6867, 0.7948, 0.6314], ["O", 0.3085, 0.8165, 0.6808], ["O", 0.8723, 0.3221, 0.6878], ["Ta", 0.2536, 0.0811, 0.8172], ["O", 0.0702, 0.5392, 0.8987], ["Ge", 0.2717, 0.0361, 0.7068], ["Ta", 0.6476, 0.9645, 0.7542], ["O", 0.8002, 0.6166, 0.6347], ["O", 0.3515, 0.1998, 0.9595], ["O", 0.4843, 0.0196, 0.6335], ["O", 0.6593, 0.8451, 0.7269], ["O", 0.5117, 0.1698, 0.7558], ["O", 0.3529, 0.6975, 0.6321], ["O", 0.2577, 0.9297, 0.7348], ["Ta", 0.8251, 0.8958, 0.8851], ["O", 0.7368, 0.2558, 0.9165], ["O", 0.293, 0.3231, 0.6779], ["O", 0.5067, 0.4937, 0.9591], ["O", 0.7966, 0.6553, 0.9629], ["N", 0.3617, 0.0615, 0.9163], ["Ta", 0.9127, 0.2339, 0.7198], ["O", 0.007, 0.9361, 0.9062], ["O", 0.1842, 0.3859, 0.633], ["O", 0.3314, 0.7037, 0.9639], ["O", 0.8569, 0.7751, 0.8622], ["O", 0.4936, 0.4619, 0.7157], ["O", 0.4934, 0.5567, 0.8044], ["Ge", 0.3338, 0.4605, 0.6537], ["Ta", 0.4926, 0.1684, 0.6518], ["Ge", 0.3822, 0.9954, 0.7615], ["O", 0.6685, 0.8382, 0.9637], ["Ge", 0.6509, 0.6894, 0.789], ["O", 0.3557, 0.1786, 0.6329], ["Ta", 0.7848, 0.9743, 0.6532], ["Ge", 0.0926, 0.2159, 0.8947], ["O", 0.7537, 0.9801, 0.9132], ["Ta", 0.7927, 0.3856, 0.8351], ["Ge", 0.3402, 0.8453, 0.9459]]}, "definitions": "The barrier for holes is the channel's valence edge less the insulator's, and that for electrons is the insulator's conduction edge less the channel's. By our own rule, the glass's valence edge passes over one filled level for every 20 anions, which in oxides usually puts it 0.2 to 0.7 eV under the highest, and with nitrogen can put it further. Its conduction edge passes over up to as many empty levels that are spread over fewer than ten atoms.", "run_times": ["r²SCAN and HSE06 on the channel's crystal (4 atoms): 11 s on 16 vCPUs (Intel Xeon).", "melt, quench and vibrations of the glass with PET-MAD, 6 runs (107 atoms): 2,530 to 3,588 s each on 4 vCPUs (AMD EPYC).", "r²SCAN relaxation of the glass in the DFT code, 6 runs (107 atoms): 284 to 947 s each on 16 vCPUs (AMD EPYC, Intel Xeon).", "levels of the glass in the DFT code, once with HSE06 and twice with dielectric-dependent PBE0, 6 runs (107 atoms): 314 to 461 s each on 16 vCPUs (AMD EPYC, Intel Xeon).", "melt and quench of the insulator on the channel with PET-MAD, 10 runs (290 atoms): 833 to 2,041 s each on 16 vCPUs (AMD EPYC, Intel Xeon).", "r²SCAN relaxation of the stack in the DFT code, 10 runs (380 atoms): 496 to 804 s each on 16 vCPUs (AMD EPYC, Intel Xeon)."]}